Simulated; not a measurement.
{"formula": "La6MgGe2S14", "space_group": "P3", "property": "Seebeck coefficient against doping and temperature", "of": {"carriers": "electrons"}, "method": {"name": "Boltzmann equation at a constant relaxation time, on HSE06's bands with spin–orbit coupling, as our own script fitted them to its levels and r²SCAN's", "program": "The DFT code and BoltzTraP2 26.3.1", "known_error": "In our only tests with gaps over 1 eV in r²SCAN, on three oxides and TiCoSb, whose gaps reach 2.2 eV, it fell short of all 14 measured coefficients, typically by a third. Our checks add no k-points between the lines that a note describes, so a value can occasionally be off by several times what they show, above all where many bands cross near an edge, as in a supercell."}, "notes": ["Each mass is that of one parabolic band with as many electrons and the same conductivity or Seebeck coefficient.", "The values without an axis are for grains of all orientations side by side.", "While one sign of carrier conducts, the coefficient depends on how the relaxation time changes with energy, and not on its length. The second set of values has scattering in proportion to the density of states, which in doped crystals missed measurements by more, nearly always falling short, and sometimes had the wrong sign.", "The highest power factor is sought among the dopings of 10¹⁷ to 10²¹ per cm³ that give the coefficient the carriers' own sign, and leave the Fermi level within 0.5 eV of the gap.", "Doping only moves the Fermi level in the static crystal's bands, which is crude at 10²¹ per cm³. Phonon drag and polarons are left out, and whether the crystal can be so doped or so heated isn't calculated.", "The remaining notes are on the crystal's structure and ground state.", "The gap in r²SCAN is typically 20 to 30% too narrow, by our tests."], "values": {"net_doping_per_cm3": [1e+18, 1e+19, 1e+20, 1e+21], "seebeck_coefficient_microvolt_per_K": {"300 K": [-538, -342, -156, -34], "600 K": [-615, -417, -222, -66], "900 K": [-662, -464, -268, -96]}, "seebeck_coefficient_with_scattering_by_density_of_states_microvolt_per_K": {"300 K": [-493, -299, -134, 43], "600 K": [-586, -388, -197, 2], "900 K": [-624, -426, -229, -31]}, "seebeck_coefficient_by_axis_microvolt_per_K": {"a": {"300 K": [-530, -333, -146, -20], "600 K": [-600, -402, -206, -52], "900 K": [-647, -448, -253, -89]}, "c": {"300 K": [-546, -349, -165, -41], "600 K": [-626, -428, -234, -73], "900 K": [-672, -474, -278, -100]}}, "conductivity_over_relaxation_time_1e18_per_ohm_m_s": {"300 K": [0.031, 0.31, 2.9, 21], "600 K": [0.027, 0.27, 2.6, 19], "900 K": [0.023, 0.23, 2.2, 16]}, "conductivity_over_relaxation_time_by_axis_1e18_per_ohm_m_s": {"a": {"300 K": [0.022, 0.22, 2.0, 11], "600 K": [0.018, 0.18, 1.7, 9.6], "900 K": [0.014, 0.14, 1.3, 8.5]}, "c": {"300 K": [0.048, 0.48, 4.7, 42], "600 K": [0.046, 0.46, 4.6, 37], "900 K": [0.041, 0.41, 4.0, 32]}}, "fermi_level_above_the_conduction_band_bottom_eV": {"300 K": [-0.1, -0.04, 0.04, 0.25], "600 K": [-0.25, -0.13, 0.0, 0.22], "900 K": [-0.43, -0.25, -0.06, 0.19]}, "conductivity_mass_in_electron_masses": {"300 K": [0.91, 0.92, 0.96, 1.3], "600 K": [1.0, 1.0, 1.1, 1.5], "900 K": [1.2, 1.2, 1.3, 1.7]}, "seebeck_mass_in_electron_masses": {"300 K": [1.4, 1.4, 1.4, 1.1], "600 K": [1.3, 1.3, 1.2, 1.1], "900 K": [1.2, 1.2, 1.2, 1.1]}, "highest_power_factor_over_relaxation_time_1e10_W_per_m_K2_s": {"300 K": 7.1, "600 K": 14, "900 K": 20}, "doping_at_that_power_factor_per_cm3": {"300 K": 1e+20, "600 K": 2e+20, "900 K": 3e+20}, "seebeck_coefficient_at_that_power_factor_microvolt_per_K": {"300 K": -156, "600 K": -169, "900 K": -174}, "gap_of_these_bands_eV": 2.81}, "structure": {"cell": {"a": 10.406, "c": 5.838}, "sites": [["La", "3d", 0.1244, 0.357, 0], ["La", "3d", 0.3565, 0.2312, 0.4929], ["Mg", "1a", 0, 0, 0.7607], ["Ge", "1b", "1/3", "2/3", 0.4169], ["Ge", "1c", "2/3", "1/3", 0.9077], ["S", "1b", "1/3", "2/3", 0.7895], ["S", "1c", "2/3", "1/3", 0.2812], ["S", "3d", 0.0865, 0.2443, 0.5237], ["S", "3d", 0.1092, 0.5885, 0.2673], ["S", "3d", 0.244, 0.1601, -0.0004], ["S", "3d", 0.5216, 0.1087, 0.7606]], "relaxed_in": "r²SCAN", "starting_structure": "a calculated one from the Alexandria database"}, "ground_state": {"method": "r²SCAN", "program": "dft", "energy_above_hull_meV_per_atom": 0, "magnetic_order": "none"}, "notes_on_the_results": {"notes": ["The bands are r²SCAN's, corrected by a fit to HSE06's own levels at 33 k-points. Near the edges the fit misses a point that is left out of it by about 4 meV, on average.", "The bands have a gap of 2.81 eV, against a gap of 2.30 eV in r²SCAN with spin–orbit coupling. HSE06 places f bands only roughly, so these results would be unreliable if the narrow f bands of La lay near a band edge, which this calculation doesn't tell.", "Within 0.3 eV of their bottom, the conduction bands have minima at K (2 valleys) and at L (one valley, 0.26 eV higher). Valleys with a barrier of under 15 meV between them count as one. Where two bands cross, the interpolation can make the crossing look like a valley.", "The sums count the calculated bands' states within 1.2 eV of the band edges, with BoltzTraP2's limit on the Fermi function's argument (fd._FD_XMAX) set to 60. For the second set, our script finds the mean squared velocity at each energy in bins of 0.005 meV, on up to eight randomly shifted k-meshes.", "BoltzTraP2 interpolated the bands from 442 k-points that symmetry leaves distinct, and misses further points near the edges by about 2 meV. The crystal's lattice planes lie up to 9.0 Å apart, so each k-point near a band edge was put on a line of 16 across the zone, at right angles to those planes. As a check, the sums were repeated with lines of half as many, with other random shifts. That changes the given tables of Seebeck coefficients and conductivities by 2% or less, with a coefficient's size taken as at least 86 μV/K and at most 500."]}, "run_times": {"this_property": ["r²SCAN+SOC single point with band energies, 6 runs (23 atoms, 24 k-points): from 18 s (bands at 4 k-points) to 2.4 min (bands at 41 k-points) on 16 vCPUs, summing to 8.2 min.", "Gaussian-process model of a hybrid's correction to the bands, 3 runs: 2 s each on 4 vCPUs (AMD EPYC), summing to 6 s.", "HSE06+SOC single point with band energies, 4 runs (23 atoms, 9 k-points, light settings): from 7.4 min (bands at 6 k-points) to 13 min (bands at 9 k-points) on 32 vCPUs (Intel Xeon), summing to 42 min.", "r²SCAN+SOC single point with band energies, 6 runs (23 atoms, 24 k-points): from 2.8 min to 7.0 min (both of those: bands at 61 k-points) on 16 vCPUs (Intel Xeon), summing to 26 min.", "BoltzTraP2, band interpolation and Boltzmann transport, 2 runs (23 atoms, 32 bands): 39 s (206 irreducible k-points) and 44 s (442 irreducible k-points) on 4 vCPUs (Intel Xeon).", "BoltzTraP2, band interpolation and search for valleys (23 atoms, 32 bands, 83 irreducible k-points): 5 s on 4 vCPUs (Intel Xeon).", "Together these used 31 vCPU-hours."]}}